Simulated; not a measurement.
{"material": "Cr(110) on B-ended TiB₂(0001) (aluminium diboride structure)", "family": "metal films on borides", "design": {"metal": "Cr(110)", "substrate": "TiB2(0001):B"}, "interface": "Cr(110) on B-ended TiB₂(0001) (aluminium diboride structure)", "metal_structure": "bcc", "model": "A clean film on a clean face, at 0 K. It is strained to a common cell with at least six of its atoms to a layer, and never to a smaller one or a multiple of that, even where the two lattices match, so it usually meets the face at many different sites. The work of adhesion is the work to part them, or twice the metal's surface energy if that is less. The contact angle follows from it by the Young–Dupré equation.", "method": "r²SCAN+rVV10 with PAW at 450 eV, in our DFT code. The learned potential PET-MAD searched for the face's reconstruction and the film's placing, and DFT relaxed the lowest that it found, with the ceramic's lower half held and the film's outer layers rigid. There is no dipole correction. The metal's surface energy is for the film's own strain, by r²SCAN+rVV10 in our DFT code, with its own PAW datasets and a smooth cutoff centred on 480 eV. The crystal was strained in the plane as the film is, and its planes' spacing was relaxed. A slab of eight such planes, with one cell in the plane and so no room to reconstruct, was relaxed, and counted from that crystal. With no strain that method gives 3.13 J/m², against 3.13 at 450 eV in our DFT code. Each material's crystal, the ceramic's surface energy and an insulator's band edges were calculated once beforehand, and aren't among this design's timed runs. The crystals and edges are from our DFT code, and a surface energy whose method isn't given above is from our DFT code.", "check_against_measurements": {"summary": "The work of adhesion was compared with published wetting, mostly read at second hand (Samsonov 1973, Passerone 2006 and 2007, and others). Nearly all is of liquid drops, whose works were divided by 0.78, the median ratio of the liquids' measured tensions to the calculated surface energies. On 18 pairs, changes were 1.21 J/m² off, against 1.36 for predicting none. All 18 were calculated to wet fully, though 13 were measured at over 90°, perhaps on oxidised faces. Each value is then twice the metal's surface energy, whatever the substrate. With one disputed pair, Cu on TiB₂, the method is no better than predicting no change. The height is unchecked. Those pairs are all on TiB₂, ZrB₂ and HfB₂, so the other borides are unchecked, as are films of Sb, Bi and compounds.", "properties": {"work of adhesion": {"bar": "missed, with an error in a change of 1.21 J/m² where at most 0.45 was allowed, and 55% of signs right where 80% were needed", "least_change_taken_as_resolved": "1.3 J/m²"}}}, "warnings": ["This method makes chromium far too magnetic, with 2.4 to 2.8 μB inside test films and a lattice constant of 2.945 Å in our DFT code, and 2.7 μB and 2.950 Å for the crystal in VASP, against a measured 0.62 μB and 2.884 Å (as quoted by Harris-Lee et al. 2021, arXiv:2103.02532). Held nonmagnetic, in cells of other strains, its surface energy was a quarter higher, and its work to part about 0.1 J/m² higher on three oxides and 1.0 higher on one nitride. So its values needn't be real chromium's.", "The pair was screened for reactions by a potential with no spin, which can miss this metal's."], "caution": "Some of these results are doubtful; see the notes after them.", "work_of_adhesion_J_per_m2": 5.16, "work_to_part_J_per_m2": 5.16, "work_to_part_before_sides_relax_J_per_m2": 5.95, "work_to_part_by_PET_MAD_J_per_m2": 5.83, "given_back_as_sides_relax_J_per_m2": {"film": 0.57, "ceramic": 0.21}, "contact_angle_degrees": 34, "metal_surface_energy_J_per_m2": 2.82, "ceramic_surface_energy_mean_of_both_faces_J_per_m2": 4.68, "first_layer_above_highest_ceramic_atom_angstrom": 1.72, "first_layer_to_nearest_ceramic_atom": {"Cr–Ti": {"least_angstrom": 3.12, "mean_angstrom": 3.49, "film_atoms": 12, "film_atoms_near_the_least": 6, "near_means_within_angstrom": 0.35}, "Cr–B": {"least_angstrom": 2.12, "mean_angstrom": 2.18, "film_atoms": 12, "film_atoms_near_the_least": 12, "near_means_within_angstrom": 0.35}}, "in_the_top_angstrom_of_a_cell_of_the_bare_face": "2 B", "area_angstrom2": 79.1, "film_principal_strains": [0.0475, 0.0263], "angle_as_laid_between_film_shortest_in_plane_bond_and_face_shortest_repeat_degrees": 19.1, "k_mesh": [5, 2, 1], "structure_relaxed_by_PET_MAD": {"cell_angstrom": [[0.0, 5.235, 0.0], [-15.113, 0.0, 0.0], [0.0, 0.0, 26.51]], "elements": ["Ti", "Ti", "Ti", "Ti", "Ti", "Ti", "Ti", "Ti", "Ti", "Ti", "B", "B", "B", "B", "B", "B", "B", "B", "B", "B", "B", "B", "B", "B", "B", "B", "B", "B", "B", "B", "Ti", "Ti", "Ti", "Ti", "Ti", "Ti", "Ti", "Ti", "Ti", "Ti", "B", "B", "B", "B", "B", "B", "B", "B", "B", "B", "B", "B", "B", "B", "B", "B", "B", "B", "B", "B", "Ti", "Ti", "Ti", "Ti", "Ti", "Ti", "Ti", "Ti", "Ti", "Ti", "B", "B", "B", "B", "B", "B", "B", "B", "B", "B", "B", "B", "B", "B", "B", "B", "B", "B", "B", "B", "Cr", "Cr", "Cr", "Cr", "Cr", "Cr", "Cr", "Cr", "Cr", "Cr", "Cr", "Cr", "Cr", "Cr", "Cr", "Cr", "Cr", "Cr", "Cr", "Cr", "Cr", "Cr", "Cr", "Cr", "Cr", "Cr", "Cr", "Cr", "Cr", "Cr", "Cr", "Cr", "Cr", "Cr", "Cr", "Cr", "Cr", "Cr", "Cr", "Cr", "Cr", "Cr", "Cr", "Cr", "Cr", "Cr", "Cr", "Cr"], "positions_angstrom": [[-12.09, 0.0, 5.5], [-13.601, 2.618, 5.5], [-9.067, 0.0, 5.5], [-10.579, 2.618, 5.5], [-6.045, 0.0, 5.5], [-7.556, 2.618, 5.5], [-3.022, 0.0, 5.5], [-4.534, 2.618, 5.5], [-15.112, 0.0, 5.5], [-1.511, 2.618, 5.5], [-12.09, 1.745, 7.03], [-13.601, 4.363, 7.03], [-9.068, 1.745, 7.03], [-10.579, 4.363, 7.03], [-6.045, 1.745, 7.03], [-7.556, 4.363, 7.03], [-3.022, 1.745, 7.03], [-4.534, 4.363, 7.03], [0.0, 1.745, 7.03], [-1.511, 4.363, 7.03], [-10.579, 0.873, 7.03], [-12.09, 3.49, 7.03], [-7.556, 0.873, 7.03], [-9.068, 3.49, 7.03], [-4.534, 0.873, 7.03], [-6.045, 3.49, 7.03], [-1.511, 0.873, 7.03], [-3.022, 3.49, 7.03], [-13.601, 0.873, 7.03], [0.0, 3.49, 7.03], [-12.09, 0.0, 8.648], [-13.601, 2.618, 8.648], [-9.068, 0.0, 8.648], [-10.579, 2.618, 8.648], [-6.045, 0.0, 8.648], [-7.556, 2.618, 8.648], [-3.022, 0.0, 8.648], [-4.534, 2.618, 8.648], [0.0, 0.0, 8.648], [-1.511, 2.618, 8.648], [-12.089, 1.741, 10.256], [-13.599, 4.362, 10.257], [-9.068, 1.748, 10.256], [-10.579, 4.362, 10.259], [-6.042, 1.744, 10.257], [-7.556, 4.364, 10.256], [-3.022, 1.744, 10.259], [-4.533, 4.358, 10.256], [0.001, 1.747, 10.256], [-1.511, 4.365, 10.256], [-10.582, 0.872, 10.265], [-12.089, 3.487, 10.263], [-7.556, 0.874, 10.251], [-9.068, 3.493, 10.252], [-4.533, 0.87, 10.263], [-6.041, 3.489, 10.259], [-1.511, 0.876, 10.252], [-3.025, 3.49, 10.265], [-13.598, 0.872, 10.259], [0.001, 3.491, 10.251], [-12.086, -0.025, 11.899], [-13.6, 2.612, 11.878], [-9.075, 0.023, 11.869], [-10.579, 2.615, 11.883], [-6.043, -0.005, 11.878], [-7.55, 2.627, 11.861], [-3.022, -0.003, 11.883], [-4.53, 2.592, 11.899], [0.007, 0.009, 11.861], [-1.518, 2.641, 11.869], [-12.126, 1.691, 13.406], [-13.597, 4.341, 13.488], [-9.06, 1.797, 13.486], [-10.551, 4.356, 13.498], [-6.041, 1.723, 13.488], [-7.549, 4.389, 13.439], [-2.995, 1.739, 13.498], [-4.57, 4.308, 13.406], [0.007, 1.771, 13.439], [-1.503, 4.415, 13.486], [-10.598, 0.9, 13.577], [-12.08, 3.398, 13.544], [-7.582, 0.916, 13.422], [-9.016, 3.538, 13.413], [-4.524, 0.781, 13.544], [-6.045, 3.473, 13.508], [-1.459, 0.92, 13.413], [-3.042, 3.518, 13.577], [-13.601, 0.856, 13.508], [-0.026, 3.534, 13.422], [-12.025, 4.908, 14.992], [-9.049, 5.324, 14.845], [-13.917, 7.953, 14.965], [-19.398, 4.499, 15.48], [-17.419, 5.666, 15.247], [-22.579, 7.874, 14.892], [-11.842, 7.117, 15.48], [-9.862, 3.048, 15.247], [-15.023, 5.257, 14.892], [-19.582, 7.525, 14.992], [-16.605, 2.706, 14.845], [-21.474, 5.335, 14.965], [-13.336, 6.121, 17.046], [-10.729, 7.877, 17.242], [-15.782, 4.31, 16.979], [-20.808, 6.214, 17.028], [-18.261, 7.83, 17.041], [-23.307, 4.363, 17.011], [-10.705, 5.213, 17.041], [-23.339, 6.928, 16.979], [-13.251, 3.596, 17.028], [-18.285, 5.26, 17.242], [-15.75, 6.981, 17.011], [-20.893, 3.503, 17.046], [-11.996, 4.38, 18.928], [-9.477, 6.125, 18.928], [-14.514, 7.87, 18.928], [-19.552, 4.38, 18.928], [-17.033, 6.125, 18.928], [-22.071, 7.87, 18.928], [-11.996, 6.997, 18.928], [-9.477, 3.507, 18.928], [-14.514, 5.252, 18.928], [-19.552, 6.997, 18.928], [-17.033, 3.507, 18.928], [-22.071, 5.252, 18.928], [-13.255, 6.125, 21.01], [-10.736, 7.87, 21.01], [-15.774, 4.38, 21.01], [-20.811, 6.125, 21.01], [-18.292, 7.87, 21.01], [-23.33, 4.38, 21.01], [-10.736, 5.252, 21.01], [-23.33, 6.997, 21.01], [-13.255, 3.507, 21.01], [-18.292, 5.252, 21.01], [-15.774, 6.997, 21.01], [-20.811, 3.507, 21.01]]}, "structure_relaxed_by_DFT": {"cell_angstrom": [[0.0, 5.235, 0.0], [-15.113, 0.0, 0.0], [0.0, 0.0, 26.51]], "elements": ["Ti", "Ti", "Ti", "Ti", "Ti", "Ti", "Ti", "Ti", "Ti", "Ti", "B", "B", "B", "B", "B", "B", "B", "B", "B", "B", "B", "B", "B", "B", "B", "B", "B", "B", "B", "B", "Ti", "Ti", "Ti", "Ti", "Ti", "Ti", "Ti", "Ti", "Ti", "Ti", "B", "B", "B", "B", "B", "B", "B", "B", "B", "B", "B", "B", "B", "B", "B", "B", "B", "B", "B", "B", "Ti", "Ti", "Ti", "Ti", "Ti", "Ti", "Ti", "Ti", "Ti", "Ti", "B", "B", "B", "B", "B", "B", "B", "B", "B", "B", "B", "B", "B", "B", "B", "B", "B", "B", "B", "B", "Cr", "Cr", "Cr", "Cr", "Cr", "Cr", "Cr", "Cr", "Cr", "Cr", "Cr", "Cr", "Cr", "Cr", "Cr", "Cr", "Cr", "Cr", "Cr", "Cr", "Cr", "Cr", "Cr", "Cr", "Cr", "Cr", "Cr", "Cr", "Cr", "Cr", "Cr", "Cr", "Cr", "Cr", "Cr", "Cr", "Cr", "Cr", "Cr", "Cr", "Cr", "Cr", "Cr", "Cr", "Cr", "Cr", "Cr", "Cr"], "positions_angstrom": [[-12.09, 0.0, 5.5], [-13.601, 2.618, 5.5], [-9.067, 0.0, 5.5], [-10.579, 2.618, 5.5], [-6.045, 0.0, 5.5], [-7.556, 2.618, 5.5], [-3.022, 0.0, 5.5], [-4.534, 2.618, 5.5], [-15.112, 0.0, 5.5], [-1.511, 2.618, 5.5], [-12.09, 1.745, 7.03], [-13.601, 4.363, 7.03], [-9.068, 1.745, 7.03], [-10.579, 4.363, 7.03], [-6.045, 1.745, 7.03], [-7.556, 4.363, 7.03], [-3.022, 1.745, 7.03], [-4.534, 4.363, 7.03], [0.0, 1.745, 7.03], [-1.511, 4.363, 7.03], [-10.579, 0.873, 7.03], [-12.09, 3.49, 7.03], [-7.556, 0.873, 7.03], [-9.068, 3.49, 7.03], [-4.534, 0.873, 7.03], [-6.045, 3.49, 7.03], [-1.511, 0.873, 7.03], [-3.022, 3.49, 7.03], [-13.601, 0.873, 7.03], [0.0, 3.49, 7.03], [-12.09, 0.0, 8.648], [-13.601, 2.618, 8.648], [-9.068, 0.0, 8.648], [-10.579, 2.618, 8.648], [-6.045, 0.0, 8.648], [-7.556, 2.618, 8.648], [-3.022, 0.0, 8.648], [-4.534, 2.618, 8.648], [0.0, 0.0, 8.648], [-1.511, 2.618, 8.648], [-12.09, 1.742, 10.255], [-13.605, 4.361, 10.257], [-9.065, 1.746, 10.26], [-10.578, 4.362, 10.259], [-6.048, 1.744, 10.257], [-7.559, 4.363, 10.26], [-3.022, 1.744, 10.259], [-4.534, 4.359, 10.255], [-0.003, 1.745, 10.259], [-1.51, 4.363, 10.259], [-10.579, 0.872, 10.258], [-12.092, 3.488, 10.258], [-7.558, 0.872, 10.257], [-9.066, 3.491, 10.26], [-4.535, 0.87, 10.258], [-6.047, 3.488, 10.261], [-1.51, 0.873, 10.259], [-3.023, 3.489, 10.258], [-13.603, 0.871, 10.26], [-0.002, 3.49, 10.257], [-12.09, -0.015, 11.868], [-13.615, 2.615, 11.863], [-9.082, 0.01, 11.885], [-10.57, 2.62, 11.855], [-6.059, -0.002, 11.863], [-7.544, 2.614, 11.883], [-3.014, 0.003, 11.854], [-4.534, 2.603, 11.867], [0.011, -0.004, 11.882], [-1.525, 2.627, 11.884], [-12.095, 1.732, 13.314], [-13.578, 4.322, 13.525], [-9.082, 1.784, 13.503], [-10.589, 4.337, 13.532], [-6.021, 1.704, 13.525], [-7.56, 4.362, 13.444], [-3.033, 1.719, 13.531], [-4.538, 4.35, 13.314], [-0.004, 1.744, 13.444], [-1.526, 4.4, 13.502], [-10.622, 0.883, 13.503], [-12.088, 3.429, 13.442], [-7.575, 0.884, 13.466], [-9.051, 3.512, 13.425], [-4.531, 0.812, 13.441], [-6.016, 3.494, 13.537], [-1.495, 0.894, 13.425], [-3.065, 3.501, 13.503], [-13.572, 0.876, 13.536], [-0.019, 3.501, 13.464], [-12.016, 4.307, 15.416], [-9.192, 5.416, 14.997], [-14.146, 7.785, 15.239], [-19.506, 4.119, 15.414], [-17.312, 5.658, 15.436], [-22.491, 7.798, 15.056], [-11.946, 6.736, 15.415], [-9.753, 3.042, 15.438], [-14.938, 5.181, 15.054], [-19.573, 6.924, 15.416], [-16.748, 2.796, 14.996], [-21.708, 5.166, 15.245], [-13.312, 5.917, 17.378], [-10.8, 7.638, 17.462], [-15.803, 4.109, 17.309], [-20.834, 5.93, 17.394], [-18.284, 7.649, 17.39], [-23.352, 4.124, 17.315], [-10.727, 5.032, 17.391], [-23.359, 6.727, 17.311], [-13.278, 3.311, 17.394], [-18.357, 5.02, 17.461], [-15.796, 6.741, 17.314], [-20.868, 3.299, 17.379], [-12.031, 4.149, 19.433], [-9.512, 5.894, 19.433], [-14.55, 7.639, 19.433], [-19.587, 4.149, 19.433], [-17.068, 5.894, 19.433], [-22.106, 7.639, 19.433], [-12.031, 6.766, 19.433], [-9.512, 3.276, 19.433], [-14.55, 5.021, 19.433], [-19.587, 6.766, 19.433], [-17.068, 3.276, 19.433], [-22.106, 5.021, 19.433], [-13.29, 5.894, 21.516], [-10.771, 7.639, 21.516], [-15.809, 4.149, 21.516], [-20.846, 5.894, 21.516], [-18.328, 7.639, 21.516], [-23.365, 4.149, 21.516], [-10.771, 5.021, 21.516], [-23.365, 6.766, 21.516], [-13.29, 3.276, 21.516], [-18.328, 5.021, 21.516], [-15.809, 6.766, 21.516], [-20.846, 3.276, 21.516]]}, "notes_on_the_results": {"warnings": ["Some of the ceramic's atoms have moments in the joined cell, so its bare slab was relaxed with spin too, from those moments. That lowered it by 0.31 J/m², with moments that ended at up to 0.52 μB. The work to part allows for this, though only roughly, since the two cells' moments needn't be arranged alike. The ceramic's surface energy doesn't.", "To fit the cell, the film's area is enlarged by over 5%. The metal's surface energy is that strained film's. The comparison with measurements used unstrained ones, so it doesn't test this one.", "The work to part, the contact angle and any cap on the work of adhesion are the strained film's too. A thick film or a drop would shed the strain, and its values would need a less strained cell."]}, "run_times": ["search of a film's placings with PET-MAD (138 atoms): 240 s on 16 vCPUs (AMD EPYC).", "r²SCAN+rVV10 relaxation of a slab in our DFT code (138 atoms): 4,884 s on 60 vCPUs (AMD EPYC).", "r²SCAN+rVV10 relaxation of a slab in our DFT code, 6 runs (48 to 90 atoms): 58 to 435 s each on 16 vCPUs (AMD EPYC, Intel Xeon).", "r²SCAN+rVV10 relaxation of a metal's crystal and slab in our DFT code, 2 runs (16 atoms): 45 to 223 s each on 16 vCPUs (AMD EPYC, Intel Xeon)."]}